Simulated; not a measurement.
{"formula": "RbMnO4", "space_group": "Pnma", "property": "Seebeck coefficient against doping and temperature", "of": {"carriers": "electrons"}, "method": {"name": "Boltzmann equation at a constant relaxation time, on r²SCAN's bands with spin–orbit coupling", "program": "The DFT code and BoltzTraP2 26.3.1", "known_error": "In our only tests with gaps over 1 eV in r²SCAN, on three oxides and TiCoSb, whose gaps reach 2.2 eV, it fell short of all 14 measured coefficients, typically by a third. Our checks add no k-points between the lines that a note describes, so a value can occasionally be off by several times what they show, above all where many bands cross near an edge, as in a supercell."}, "notes": ["Each mass is that of one parabolic band with as many electrons and the same conductivity or Seebeck coefficient.", "The values without an axis are for grains of all orientations side by side.", "While one sign of carrier conducts, the coefficient depends on how the relaxation time changes with energy, and not on its length. The second set of values has scattering in proportion to the density of states, which in doped crystals missed measurements by more, nearly always falling short, and sometimes had the wrong sign.", "Doping only moves the Fermi level in the static crystal's bands, which is crude at 10²¹ per cm³. Phonon drag and polarons are left out, and whether the crystal can be so doped or so heated isn't calculated.", "The remaining notes are on the crystal's structure and ground state.", "The gap in r²SCAN is typically 20 to 30% too narrow, by our tests."], "caution": "Some of these results are doubtful; see the notes after them.", "values": {"net_doping_per_cm3": [1e+18, 1e+19, 1e+20, 1e+21], "seebeck_coefficient_microvolt_per_K": {"300 K": [-728, -530, -337, -168], "600 K": [-822, -623, -425, -230], "900 K": [-854, -656, -458, -259]}, "seebeck_coefficient_with_scattering_by_density_of_states_microvolt_per_K": {"300 K": [-614, -416, -222, -58], "600 K": [-740, -541, -344, -157], "900 K": [-799, -600, -402, -208]}, "seebeck_coefficient_by_axis_microvolt_per_K": {"a": {"300 K": [-736, -538, -343, -164], "600 K": [-804, -606, -407, -209], "900 K": [-832, -633, -435, -235]}, "b": {"300 K": [-698, -500, -309, -162], "600 K": [-844, -646, -448, -260], "900 K": [-882, -684, -486, -289]}, "c": {"300 K": [-750, -552, -359, -183], "600 K": [-827, -629, -431, -234], "900 K": [-855, -656, -458, -259]}}, "conductivity_over_relaxation_time_1e18_per_ohm_m_s": {"300 K": [0.0043, 0.043, 0.42, 3.3], "600 K": [0.0024, 0.024, 0.23, 2.2], "900 K": [0.0016, 0.016, 0.16, 1.5]}, "conductivity_over_relaxation_time_by_axis_1e18_per_ohm_m_s": {"a": {"300 K": [0.0062, 0.062, 0.6, 5.1], "600 K": [0.0032, 0.032, 0.32, 2.9], "900 K": [0.002, 0.02, 0.2, 1.9]}, "b": {"300 K": [0.0038, 0.038, 0.36, 2.4], "600 K": [0.0021, 0.021, 0.2, 1.9], "900 K": [0.0016, 0.016, 0.16, 1.6]}, "c": {"300 K": [0.003, 0.03, 0.29, 2.6], "600 K": [0.0018, 0.018, 0.18, 1.7], "900 K": [0.0013, 0.013, 0.13, 1.2]}}, "fermi_level_above_the_conduction_band_bottom_eV": {"300 K": [-0.15, -0.09, -0.03, 0.04], "600 K": [-0.38, -0.26, -0.14, -0.02], "900 K": [-0.63, -0.45, -0.27, -0.09]}, "conductivity_mass_in_electron_masses": {"300 K": [6.5, 6.5, 6.8, 8.4], "600 K": [12, 12, 12, 13], "900 K": [17, 17, 17, 18]}, "seebeck_mass_in_electron_masses": {"300 K": [6.2, 6.2, 6.3, 7.2], "600 K": [6.3, 6.3, 6.3, 6.2], "900 K": [5.4, 5.4, 5.4, 5.3]}, "highest_power_factor_over_relaxation_time_1e10_W_per_m_K2_s": {"300 K": 9.5, "600 K": 11, "900 K": 10}, "doping_at_that_power_factor_per_cm3": {"300 K": 1e+21, "600 K": 1e+21, "900 K": 1e+21}, "seebeck_coefficient_at_that_power_factor_microvolt_per_K": {"300 K": -168, "600 K": -230, "900 K": -259}, "gap_of_these_bands_eV": 2.28}, "structure": {"cell": {"a": 9.574, "b": 5.62, "c": 7.626}, "sites": [["Rb", "4c", 0.1904, 0.25, 0.1513], ["Mn", "4c", 0.0467, 0.25, 0.7058], ["O", "4c", 0.1427, 0.25, 0.5354], ["O", "4c", 0.3855, 0.25, 0.8469], ["O", "8d", 0.0795, 0.0185, 0.8203]], "relaxed_in": "r²SCAN", "starting_structure": "a measured one from the Crystallography Open Database"}, "ground_state": {"method": "r²SCAN", "program": "dft", "energy_above_hull_meV_per_atom": 12, "magnetic_order": "none"}, "notes_on_the_results": {"notes": ["The electrons are so heavy that they may hop rather than move in bands, which the calculation assumes.", "The bands have a gap of 2.28 eV, against a gap of 2.28 eV without spin–orbit coupling.", "Within 0.3 eV of their bottom, the conduction bands have minima at Γ (one valley), at the zone-boundary point k = (0, 0.5, 0.5) (one valley, 0.06 eV higher), at the zone-boundary point k = (0, 0, 0.5) (one valley, shared by 2 bands, 0.12 eV higher), at the zone-boundary point k = (0.5, 0.5, 0) (one valley, 0.19 eV higher) and further off at other points. Here k is in the reciprocal axes of the conventional cell. Valleys with a barrier of under 15 meV between them count as one. Where two bands cross, the interpolation can make the crossing look like a valley.", "The sums count the calculated bands' states within 1.2 eV of the band edges, with BoltzTraP2's limit on the Fermi function's argument (fd._FD_XMAX) set to 60. For the second set, our script finds the mean squared velocity at each energy in bins of 0.005 meV, on up to eight randomly shifted k-meshes.", "BoltzTraP2 interpolated the bands from 126 k-points that symmetry leaves distinct, and misses further points near the edges by about 4 meV. The crystal's lattice planes lie up to 9.6 Å apart, so each k-point near a band edge was put on a line of 12 across the zone, at right angles to those planes. As a check, the sums were repeated with lines of half as many, and with a Fourier series that is smoother from one line to the next, each time with other random shifts. That changes the given tables of Seebeck coefficients and conductivities by 4% or less, with a coefficient's size taken as at least 86 μV/K and at most 500.", "The highest power factor is sought among the dopings of 10¹⁷ to 10²¹ per cm³ that give the coefficient the carriers' own sign, and leave the Fermi level within 0.5 eV of the gap. At 300, 600 and 900 K it is still rising at one of those limits."]}, "run_times": {"this_property": ["r²SCAN+SOC single point with band energies, 2 runs (24 atoms, 24 k-points): 33 s (bands at 24 k-points) and 82 s (bands at 40 k-points) on 16 vCPUs (Intel Xeon).", "r²SCAN+SOC single point with band energies (24 atoms, 24 k-points, bands at 100 k-points): 2.4 min on 16 vCPUs (Intel Xeon).", "BoltzTraP2, band interpolation and Boltzmann transport, 3 runs (24 atoms, 20 bands): from 19 s (126 irreducible k-points) to 22 s (70 irreducible k-points) on 4 vCPUs (AMD EPYC), summing to 61 s.", "BoltzTraP2, band interpolation and search for valleys (24 atoms, 20 bands, 32 irreducible k-points): 2 s on 4 vCPUs (AMD EPYC).", "Together these used 74 vCPU-minutes."]}}